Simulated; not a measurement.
{"property": "how strain changes a hop's barrier", "host": "wurtzite ZnO", "formula": "ZnO", "defect": "an interstitial H", "symbol": "H_i", "method": "Plane-wave PAW DFT, in a supercell of 140 sites with one k-point away from Γ, Gaussian smearing of 0.01 eV and no symmetry, at 0 K and without vibrations, dispersion or spin–orbit coupling. The starts are the lowest form and the highest saddle of the lowest path for long-range travel that a search with elastic bands had found in r²SCAN, without strain and with an older build. r²SCAN relaxed the atoms to 0.005 eV/Å without strain, and to 0.01 at each strain of the series. The saddle, to twice those forces, came from a minimum-mode search that tested its curvature and order once but not its ends, and was mostly followed by relaxations across that mode and our own Newton steps along it. HSE06 and PBEsol each moved the atoms again, without strain. Each method has its own lattice and elastic constants, and its cutoff's middle is 570 eV in r²SCAN, 510 eV in HSE06 and 510 eV in PBEsol. Each relaxed cell was searched for lower electronic states. A strained one starts from the unstrained structure and magnetic order, so another form may come lower under strain. Dipoles come from the stress less the perfect supercell's, averaged over the defect's own symmetry. Charged formation energies have Kumagai and Oba's correction, with r²SCAN's static permittivity and its slope in the strain. Their dipoles take the band edge's own slope, in place of the program's estimated offset. A barrier is a plain difference of energies.", "known_error": "This kind missed its check against measurements. The main methods missed five measured migration volumes, all small, by 93% of their mean size on average. Only one was in a host with a gap, germanium, where r²SCAN has the right sign but over twice the size. No saddle's anisotropy was checked. A migration volume can depend on the supercell's size, mostly in oxides and Ge. In r²SCAN a larger supercell changed 13 of 77 migration volumes by over 10% and 0.5 Å³, with a median of 19% among those. Ten of them were among the 32 in oxides, and two among the five in Ge.", "definitions": "Strain and stress are positive in tension. The conventional cell's a lies along x and its b in the plane of x and y, and tensors are listed as xx, yy, zz, yz, xz and xy. The elastic dipole is minus the formation energy's slope in the strain, with the atoms' chemical potentials fixed. The relaxation volume is that energy's slope in the pressure, where 1 Å³ is 6.24 meV/GPa. It's the crystal's change of volume at a fixed number of sites. An atom's listed neighbours are only its nearest, and may leave out bonds that are over about a tenth longer. A charged defect's values depend on where its electrons go, and have the Fermi level tied to the valence band's top unless they name the conduction band. Where a strain splits either edge, dipoles and slopes take its mean. The barrier is the saddle's energy over the lowest form's, which needn't lie beside it, and leaves out the defect's formation. The migration dipole is the saddle's less the mean over the lowest form's orientations, and a positive migration volume means that pressure raises the barrier. Under biaxial strain the crystal is a film on the named plane with a free face, and under uniaxial stress a bar along the named direction with free sides, both by linear elasticity. Slopes are for the printed orientation under each equivalent plane or direction. The series takes at each sign the one that lowers the energy most, as if the defect could turn, and does so for the form and the saddle separately, so it gives the easiest copy of this hop, which needn't be enough for long-range travel. The barrier's slopes hold only while a strain splits the lowest form's orientations by less than kT.", "notes": ["Another form lay within 0.15 eV of the lowest, and could fall below it under strain.", "This charge needn't be the stable one at a given Fermi level."], "host_crystal": {"space_group": "P6_3mc", "a_b_c_Å": {"r²SCAN": [3.236, 3.236, 5.211], "HSE06": [3.249, 3.249, 5.221], "PBEsol": [3.23, 3.23, 5.213]}, "volume_per_atom_Å3": {"r²SCAN": 11.81, "HSE06": 11.94, "PBEsol": 11.77}, "bulk_modulus_GPa": {"r²SCAN": 150, "HSE06": 145, "PBEsol": 145}, "elastic_constants_in_r²SCAN_GPa": {"C11": 210, "C12": 130, "C13": 113, "C33": 222, "C44": 38, "C66": 40}, "band_gap_eV": {"r²SCAN": 1.26, "HSE06": 2.52, "PBEsol": 0.72}, "gap_under_pressure_meV_per_GPa": {"r²SCAN": 10.3, "HSE06": 16.1, "PBEsol": 9.9}}, "lowest_form": {"charge": 1, "net_spin_μB": 0, "structure_in_r²SCAN": {"point_group_within_0.1_Å": "3m", "in_words": "One H lies between the sites, with 1 O at 0.96 Å. The host's other largest moves are Zn by 0.85 Å.", "nearest_atoms_Å": ["H 0.00 0.00 0.00", "O -0.01 -0.02 0.96", "Zn -0.01 -0.03 -2.08"]}, "Bader_charges_and_volumes_in_r²SCAN": "H +0.53 e and 2.3 Å³; the perfect host's O -1.29 e and 13.1 Å³; the perfect host's Zn +1.29 e and 10.5 Å³", "elastic_dipole_eV": {"r²SCAN": [9.0, 9.0, 8.6, 0.0, 0.0, 0.0], "HSE06": [8.5, 8.5, 8.2, 0.0, 0.0, 0.0], "PBEsol": [8.6, 8.6, 8.3, 0.0, 0.0, 0.0]}, "relaxation_volume_Å3": {"r²SCAN": 9.4, "HSE06": 9.3, "PBEsol": 9.4}, "relaxation_volume_with_the_Fermi_level_at_the_conduction_band_Å3": {"r²SCAN": 11.1, "HSE06": 11.9, "PBEsol": 11.0}}, "saddle": {"charge": 1, "net_spin_μB": 0, "structure_in_r²SCAN": {"point_group_within_0.1_Å": "m", "in_words": "One H lies between the sites, with 2 O at 1.25 to 1.26 Å. One Zn has 2 O at 1.87 Å, 1 H at 1.89 Å, 1 O at 2.08 Å and 1 O at 2.23 Å, and lies 0.58 Å from a site of Zn, which in the perfect crystal has 4 neighbours at a mean 1.97 Å. The host's other largest moves are O by 0.39 Å and O by 0.32 Å.", "nearest_atoms_Å": ["Zn -0.63 0.36 -0.60", "H 0.63 -0.36 0.60", "O 1.17 -0.67 -0.49", "O -0.10 0.06 1.54", "O -2.04 -0.82 -0.89", "O -0.31 2.18 -0.90"]}, "Bader_charges_and_volumes_in_r²SCAN": "H +0.57 e and 1.3 Å³; Zn +1.28 e and 10.4 Å³", "elastic_dipole_eV": {"r²SCAN": [5.4, 5.8, 1.0, -2.1, 3.7, 0.3], "HSE06": [6.1, 6.4, 2.9, -2.3, 3.9, 0.3], "PBEsol": [5.3, 5.6, 1.0, -2.0, 3.4, 0.2]}, "relaxation_volume_Å3": {"r²SCAN": 4.3, "HSE06": 5.6, "PBEsol": 4.4}, "relaxation_volume_with_the_Fermi_level_at_the_conduction_band_Å3": {"r²SCAN": 5.9, "HSE06": 8.2, "PBEsol": 6.0}}, "hop": {"largest_moves_between_its_ends": "H by (1.6, 0.3, -2.2) Å and Zn by (-0.2, 0.0, 0.9) Å", "barrier_eV": {"r²SCAN": 0.72, "HSE06": 0.79, "PBEsol": 0.58}, "migration_dipole_eV": {"r²SCAN": [-3.5, -3.2, -7.5, -2.1, 3.7, 0.3], "HSE06": [-2.4, -2.1, -5.3, -2.3, 3.9, 0.3], "PBEsol": [-3.3, -3.0, -7.3, -2.0, 3.4, 0.2]}, "migration_volume_Å3": {"r²SCAN": -5.1, "HSE06": -3.7, "PBEsol": -5.0}, "slopes_of_the_barrier": {"meV_per_%_of_biaxial_strain": {"(0 0 1)": {"r²SCAN": -8, "HSE06": -5, "PBEsol": -9}}, "meV_per_%_of_strain_under_uniaxial_stress": {"[1 0 0], [0 1 0]": {"r²SCAN": 0, "HSE06": 1, "PBEsol": 0}, "[1 1 0]": {"r²SCAN": -7, "HSE06": -6, "PBEsol": -7}}}, "classical_rates_with_an_assumed_prefactor_of_1e13_per_s": {"at_400_°C": {"log10_of_hops_per_s": {"r²SCAN": 7.6, "HSE06": 7.1, "PBEsol": 8.7}, "factor_at_1_GPa_of_pressure": {"r²SCAN": 1.7, "HSE06": 1.5, "PBEsol": 1.7}, "range_of_the_methods_in_decades": 1.6}}}, "agreement_of_the_methods": "Each of the defect's volumes and slopes has 3 methods. Of the 6 that aren't close to zero, they agree on every sign, and their range is a median 25% of the largest size.", "series_in_r²SCAN": {"hydrostatic_pressure": {"volume_change_%": [-1.5, 0.0, 1.5], "pressure_GPa": [2.33, 0.0, -2.17], "lowest_form": {"mean_distance_from_H_to_its_1_nearest_O_Å": [0.964, 0.965, 0.965]}, "saddle": {"mean_distance_from_H_to_its_2_nearest_O_Å": [1.255, 1.259, 1.257]}, "barrier_eV": [0.643, 0.719, 0.785]}, "biaxial_strain_on_(0 0 1)": {"strain_%": [-2.0, -1.0, 0.0, 1.0, 2.0], "stress_GPa": [-4.6, -2.27, 0.0, 2.19, 4.27], "volume_change_per_unit_strain": 0.98, "lowest_form": {"mean_distance_from_H_to_its_1_nearest_O_Å": [0.964, 0.964, 0.965, 0.965, 0.965]}, "saddle": {"mean_distance_from_H_to_its_2_nearest_O_Å": [1.258, 1.258, 1.259, 1.259, 1.26]}, "barrier_eV": [0.739, 0.728, 0.719, 0.71, 0.7]}, "uniaxial_stress_along_[1 0 0]_unless_another_is_named": {"strain_%": [-1.0, 0.0, 1.0], "stress_GPa": [-1.21, 0.0, 1.18], "volume_change_per_unit_strain": 0.26, "lowest_form": {"mean_distance_from_H_to_its_1_nearest_O_Å": [0.964, 0.965, 0.965]}, "saddle": {"direction": ["[1 0 0]", null, "[1 1 0]"], "mean_distance_from_H_to_its_2_nearest_O_Å": [1.258, 1.259, 1.259]}, "barrier_eV": [0.719, 0.719, 0.713]}}, "run_times": ["r²SCAN relaxation and search for lower states of the perfect supercell, in the DFT code (140 atoms): 112 s on 8 vCPUs (AMD EPYC).", "r²SCAN relaxation and search for lower states, in the DFT code (141 atoms): 111 s on 8 vCPUs (AMD EPYC).", "r²SCAN relaxations and searches for lower states under strain of the perfect supercell, in the DFT code, 4 runs (140 atoms): 156 to 310 s each on 8 vCPUs (AMD EPYC).", "r²SCAN relaxations and searches for lower states under strain, in the DFT code (141 atoms): 678 s on 8 vCPUs (AMD EPYC).", "r²SCAN saddle search and search for lower states, in the DFT code (141 atoms): 482 s on 8 vCPUs (AMD EPYC).", "r²SCAN saddle searches and searches for lower states under strain, in the DFT code (141 atoms): 828 s on 8 vCPUs (AMD EPYC).", "HSE06 relaxation and search for lower states of the perfect supercell, in the DFT code (140 atoms): 24 s on one H200.", "HSE06 relaxation and search for lower states, in the DFT code (141 atoms): 24 s on one H200.", "HSE06 saddle search and search for lower states, in the DFT code (141 atoms): 30 s on one H200.", "PBEsol relaxation and search for lower states of the perfect supercell, in the DFT code (140 atoms): 54 s on 8 vCPUs (AMD EPYC).", "PBEsol relaxation and search for lower states, in the DFT code (141 atoms): 62 s on 8 vCPUs (AMD EPYC).", "PBEsol saddle search and search for lower states, in the DFT code (141 atoms): 74 s on 8 vCPUs (AMD EPYC)."]}